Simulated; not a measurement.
{"fragment": "HCOO", "formula": "CHO2", "covered_by": "Cl*, 6 in the cell, or 5.6 a nm²", "face": "Rh(211)", "about": "Part of a network of reactions for the thermal atomic layer deposition of Rh on itself. The slab was cut from the crystal at rev-vdW-DF2's lattice (a = 3.811 Å), and is 8.4 Å thick, with its lowest 50% of atoms held. It has (111) terraces three atoms wide, between (100) steps. In rev-vdW-DF2's tests of this slab with Cl, CO and an adatom, a finer k-mesh than the energies' moved an energy of adsorption by up to 0.02 eV (1.3%), a wider cell (where the site was the same) by 0.006 eV (0.4%), and more held layers by 0.03 eV (1.7%), where the percentages are of those energies' mean size. The clean slab has no moment in rev-vdW-DF2, but r²SCAN+rVV10 has a magnetic state that is 2 meV an atom lower, which isn't used.", "method": "Plane-wave PAW DFT in our DFT code. rev-vdW-DF2 made the structures and vibrations, from starts that learned potentials proposed, and r²SCAN+rVV10, optB88-vdW and RPBE are single points on those structures. optB88-vdW is close kin to rev-vdW-DF2, so their agreement shows little. RPBE has no dispersion, so it binds large fragments too weakly, to the slab and to each other. A star marks what is adsorbed. Energies are electronic, with no zero-point energy unless they say so. PET-MAD ran with D3 dispersion. The slab is Rh72, with its lowest 36 atoms held, in a cell of 1.07 nm² by 25 Å, with a dipole correction. Its k-mesh is 2×2 shifted for structures and 3×3 for energies, which are extrapolated from a Gaussian smearing of 0.2 eV. Each energy had a search for lower electronic states. rev-vdW-DF2's also tested for a magnet, and the other methods have spin only where it found one. In a bond or a structure the slab's atoms are marked (s) and the layer's (l), and z is from the slab's highest atom under the layer alone. Atoms count as bonded within 1.22 times the sum of their covalent radii plus 0.1 Å, and hollows of different stacking aren't told apart. Wavenumbers are with the slab held still, so by the reduced mass the stretch of a bond to one of its atoms is too low, by up to about half where that atom is much the lighter. The layer is held still too, so the stretch of a heavy atom's bond to one of its light atoms can be several times too low. The layer's copies are spectators, and whatever the equation names is added to them. Every structure has that same count, which stay whole on the slab but are arranged anew, and its energy is taken against the layer alone, as its own search arranged it, which needn't be the lowest way. What is added can squeeze the spectators into the rest of a small cell, which can cost more than on a wide face at this coverage. Only a metal atom that is added, bare or in a complex, may bond to spectators, and not if one of its ligands is their like. Any other bond to one counts as another species, and so as another step. Whether such a layer would form, or last at a process's temperature, isn't tested here.", "the_layer_alone_in_rev-vdW-DF2": {"copies_by_their_bonds": {"Cl to 3 Rh": 3, "Cl to 2 Rh": 3}}, "known_errors": ["Against 9 binding energies of H, O and small molecules on Ru, Rh and Ir, derived from measurements, the mean absolute error was 0.33 eV (29% of the mean size) in rev-vdW-DF2, 0.49 (43%) in r²SCAN+rVV10, 0.33 (29%) in optB88-vdW and 0.29 (25%) in RPBE. In rev-vdW-DF2, all of them were too strong. RPBE's error is mostly that of NH₃ and two alkanes, which it binds too weakly or not at all. In rev-vdW-DF2, 7 differences between them of over 0.2 eV (0.61 on average) were 25% off, and 100% had the right sign. So rev-vdW-DF2 missed our pass mark (0.2 eV and 25%, with differences under 50% off and 85% right in sign). Trends between faces are barely tested. No measured case had a halogen, a precursor or a large ligand, or was on Mo or a compound.", "That check is of clean faces. Among spectators only two values were checked, water's binding among O on Ru and CO's barrier to burning among O on Rh (with 0.44 of a layer, against the measured 0.5), and the mean absolute error was 0.18 eV (20% of the mean size) in rev-vdW-DF2, 0.33 (37%) in r²SCAN+rVV10, 0.18 (21%) in optB88-vdW and 0.27 (30%) in RPBE. These are too few for a pass.", "A lower arrangement may exist. A fragment that is no step's reactant has seldom had such a start.", "Of 161 random states and tops on covered faces, a search twice as long from another seed found one lower by over 0.1 eV for 29 (18%), by 1.12 eV at most, and only a higher one for 25. It found one for 1 of the 2 that had none.", "In 14 random cases with no spin in the narrower cells, VASP's r²SCAN+rVV10 gave the saddles' heights over their two ends within 0.008 eV of this program's on average (1.0% of their mean size), and 0.04 eV at worst."], "search": "The learned potential PET-MAD relaxed 68 starts, and then 32 changes to the lowest. Another learned potential relaxed the lowest again. DFT relaxed 4 of the proposed structures.", "reaction": "2 H2O(g) + CH4(g) → HCOO* + 3.5 H2(g)", "its_energy_eV": {"covered": {"rev-vdW-DF2": 1.63, "r²SCAN+rVV10": 1.65, "optB88-vdW": 1.5, "RPBE": 2.83, "range": "1.33 eV, 70% of their mean size (0.15 eV without RPBE)", "signs": "agree"}, "clean": {"rev-vdW-DF2": 0.7, "r²SCAN+rVV10": 0.77, "optB88-vdW": 0.56, "RPBE": 1.43}}, "rise_from_the_clean_face_eV": {"rev-vdW-DF2": 0.93, "r²SCAN+rVV10": 0.88, "optB88-vdW": 0.94, "RPBE": 1.4, "range": "0.52 eV, 50% of their mean size (0.06 eV without RPBE)", "signs": "agree"}, "in_rev-vdW-DF2": {"bonded": "O to 1 Rh (×2)", "bonded_on_the_clean_face": "O to 1 Rh (×2)", "bonds_to_the_slab_Å": {"O1–Rh(s)": [2.11], "O4–Rh(s)": [2.08]}, "own_bonds_Å": {"O1–C2": 1.26, "C2–H3": 1.11, "C2–O4": 1.27}, "bader_charge_e": -0.5, "bader_charges_e": {"O1": -1.08, "C2": 1.57, "H3": 0.09, "O4": -1.08}, "work_function_eV": {"the_layer_alone": 5.68, "with_it": 5.43}, "wavenumbers_cm-1": "110 119 149 305 311 342 737 962 1289 1317 1473 2947", "to_the_nearest_spectators_Å": ["O1–Cl(l) 3.22", "C2–Cl(l) 3.44", "O1–Cl(l) 3.70"], "structure_Å": "O1 0.00 0.00 1.30; C2 0.16 0.94 2.13; H3 -0.08 0.71 3.18; O4 0.56 2.13 1.90; Rh(s) 0.46 0.24 -0.74; Rh(s) 0.86 2.80 -0.04; Cl(l) 3.08 -0.89 1.53; Cl(l) -2.59 2.79 1.22; Cl(l) -3.64 -0.60 1.61"}, "run_times": ["a search for a fragment's layers with the learned potential PET-MAD (90 atoms): 3,252 s on 16 vCPUs (AMD EPYC).", "anneals by molecular dynamics, and relaxations with a learned potential, and not DFT (78 atoms): 102 s on one shared H100.", "relaxations with a learned potential, and not DFT, 2 runs (78 to 82 atoms): 1 s each on one shared H100.", "rev-vdW-DF2 relaxation of a slab in our DFT code, 8 runs (78 to 82 atoms): 85 to 323 s each on 16 vCPUs (AMD EPYC, Intel Xeon).", "rev-vdW-DF2 single point on a slab in our DFT code, with a search for lower electronic states, 3 runs (78 to 82 atoms): 26 to 336 s each on 16 vCPUs (AMD EPYC).", "a search for a fragment's poses with the learned potential PET-MAD (76 atoms): 474 s on 16 vCPUs (AMD EPYC).", "a search for a fragment's poses among spectators with the learned potential PET-MAD (82 atoms): 456 s on 16 vCPUs (Intel Xeon).", "r²SCAN+rVV10 single point on a slab in our DFT code, with a search for lower electronic states, 2 runs (78 to 82 atoms): 192 to 249 s each on 16 vCPUs (AMD EPYC).", "optB88-vdW single point on a slab in our DFT code, with a search for lower electronic states, 2 runs (78 to 82 atoms): 56 to 74 s each on 16 vCPUs (AMD EPYC).", "RPBE single point on a slab in our DFT code, with a search for lower electronic states, 2 runs (78 to 82 atoms): 60 to 292 s each on 16 vCPUs (AMD EPYC, Intel Xeon).", "rev-vdW-DF2 force constants of an adsorbate by finite differences in our DFT code (82 atoms): 438 s on 16 vCPUs (AMD EPYC)."]}